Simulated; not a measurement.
{"formula": "Li(H2SeO3)(HSeO3)", "space_group": "Pc", "property": "relaxed structure and ground state", "method": {"name": "vdW-DF2", "program": "VASP 6.6.1", "in_general": "The crystal is relaxed with density functional theory in VASP, a plane-wave PAW code, using vdW-DF2, a nonlocal van der Waals functional, with spin. DFT starts from a learned potential's guess (PET-MAD or PET-OMat) where that lies near the starting structure, and from the starting structure too where the guess goes far. A few collinear magnetic orders are tried wherever a moment survives, and the relaxation keeps the starting symmetry unless such an order lowers it. All this is at 0 K, for perfectly ordered crystals, without zero-point energy, spin–orbit coupling or a Hubbard U. VASP gives the energies, forces and stresses, and our own optimiser moves the atoms and the cell, with the stress corrected for the finite cutoff."}, "structure": {"cell": {"a": 5.612, "b": 8.083, "c": 7.385, "beta": 122.62}, "sites": [["Li", "2a", 0, 0.2384, 0], ["H", "2a", 0.0045, 0.4006, 0.6023], ["H", "2a", 0.5158, 0.2232, 0.5769], ["H", "2a", 0.9031, 0.1515, 0.3279], ["Se", "2a", 0.3334, 0.0992, 0.7841], ["Se", "2a", 0.6164, 0.3961, 0.2296], ["O", "2a", 0.0858, 0.0225, 0.5336], ["O", "2a", 0.1786, 0.2735, 0.8137], ["O", "2a", 0.4209, 0.2938, 0.3041], ["O", "2a", 0.594, 0.2073, 0.7321], ["O", "2a", 0.8162, 0.2278, 0.1986], ["O", "2a", 0.9071, 0.4864, 0.4838]], "relaxed_in": "vdW-DF2", "starting_structure": "a measured one, of the deuterated compound, from the Crystallography Open Database", "before_relaxation": {"space_group": "Pc", "cell": {"a": 5.447, "b": 7.903, "c": 7.148, "beta": 122.41}, "sites": [["Li", "2a", 0, 0.2433, 0], ["H", "2a", 0.0133, 0.3876, 0.6077], ["H", "2a", 0.4988, 0.2275, 0.5542], ["H", "2a", 0.9005, 0.1484, 0.3247], ["Se", "2a", 0.3295, 0.1008, 0.7674], ["Se", "2a", 0.6189, 0.3946, 0.2291], ["O", "2a", 0.0779, 0.0248, 0.519], ["O", "2a", 0.1717, 0.2737, 0.7975], ["O", "2a", 0.4168, 0.2912, 0.299], ["O", "2a", 0.5755, 0.2012, 0.7121], ["O", "2a", 0.8042, 0.2299, 0.1921], ["O", "2a", 0.9005, 0.4781, 0.4757]]}}, "values": {"volume_Å3_per_atom": 11.76, "density_g_per_cm3": 3.11, "formation_energy_eV_per_atom": -1.093, "band_gap_eV": 3.9, "least_direct_gap_eV": 3.95, "magnetic_order": "none"}, "measured": ["Measured at an unlisted temperature: a = 5.447 Å, b = 7.903 Å, c = 7.148 Å and β = 122.41° (Liminga and Tellgren, Acta Crystallographica B 38, 1551, 1982; COD 2107041). That crystal had deuterium in place of hydrogen. The relaxed volume is 8.6% larger. In the measured cell, the relaxed fractional coordinates put every atom but H within 0.09 Å of its measured place, and every H within 0.14 Å."], "notes_on_the_results": {"notes": ["Relaxed Li(H₂SeO₃)(HSeO₃): space group Pc, 24 atoms in the primitive cell, 11.76 Å³ per atom, 3.11 g/cm³", "Neighbours: Li has 6 O at 2.08 to 2.27 Å [LiO₆ octahedron, angles 84 to 93°]. H1 and H3 have 1 O at 1.01 Å, and face 1 O at 1.66 to 1.67 Å (O–H···O 171 to 175°). H2 has 1 O at 0.99 Å, and faces 1 O at 1.87 Å (O–H···O 167°). Se1 and Se2 have 3 O at 1.69 to 1.91 Å. O1 and O2 have 1 H at 1.66 to 1.67 Å on another atom, 1 Se at 1.72 to 1.73 Å and 1 Li at 2.11 to 2.15 Å. O3 has 1 Se at 1.69 Å and 1 Li at 2.26 Å. O4, O5 and O6 have 1 H at 0.99 to 1.01 Å, 1 Se at 1.85 to 1.91 Å and 1 Li at 2.08 to 2.27 Å.", "Formation energy: −1.093 eV per atom, from bcc Li (space group Im-3m), H₂ molecules, trigonal Se (space group P3_121) and O₂ molecules.", "Magnetism: no moments survive from a start with parallel spins.", "Band gap (vdW-DF2): 3.90 eV, indirect, from the zone-boundary point k = (0.5, 0, 0) to the zone-boundary point k = (0.5, 0.5, 0). The least direct gap is 3.95 eV, at the zone-boundary point k = (0.5, 0, 0). Here k is in the reciprocal axes of the conventional cell."]}, "run_times": {"this_calculation": ["The learned potential PET-MAD, first guess at the structure, which DFT may not use (24 atoms): 11 s on 4 vCPUs (Intel Xeon).", "VASP, vdW-DF2 single point, 2 runs (24 atoms): 70 s (72 k-points) and 71 s (20 k-points, spin-polarised, light settings) on 32 vCPUs (AMD EPYC).", "The learned potential PET-OMat, finite-difference Hessian to precondition DFT's relaxation (24 atoms): 12 s on 4 vCPUs (Intel Xeon).", "VASP, vdW-DF2 relaxation (24 atoms, 20 k-points, 7 steps): 5.0 min on 32 vCPUs (AMD EPYC).", "VASP, vdW-DF2 single point with band energies (24 atoms, 36 k-points, bands at 184 k-points): 3.7 min on 32 vCPUs (AMD EPYC).", "Together these used 5.9 vCPU-hours."]}}